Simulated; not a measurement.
{"formula": "Na2Te2O5", "space_group": "C2/c", "property": "point defect", "of": {"defect": "F on O's site", "site": ["O", "8f", 0.1459, 0.4958, 0.248]}, "method": {"name": "HSE06 supercell at one k-point, with the atoms held where r²SCAN left them after a search in PBEsol, and corrected for its size", "program": "VASP 6.6.1, with our DFT code for the band gap and the permittivities, and pydefect 0.10.1 for the correction"}, "notes": ["Only the nearest neighbours are listed, so longer bonds may be left out.", "The remaining notes are on the crystal's structure and ground state.", "The gap in r²SCAN is typically 20 to 30% too narrow, by our tests."], "caution": "Some of these results are doubtful; see the notes after them.", "values": {"host_band_gap_eV": 4.09, "stable_charges": [1, -1], "transition_levels": [{"charges": "+1/-1", "above_valence_band_eV": 2.79, "below_conduction_band_eV": 1.29}]}, "structure": {"cell": {"a": 23.513, "b": 4.894, "c": 9.741, "beta": 102.63}, "sites": [["Na", "8f", 0.0511, 0.0174, 0.4111], ["Na", "8f", 0.1709, 0.0068, 0.706], ["Te", "8f", 0.06, 0.4954, 0.1779], ["Te", "8f", 0.1896, 0.4114, 0.4537], ["O", "8f", 0.046, 0.47, 0.861], ["O", "8f", 0.0523, 0.1194, 0.1549], ["O", "8f", 0.1459, 0.4958, 0.248], ["O", "8f", 0.1475, 0.0989, 0.4621], ["O", "8f", 0.2469, 0.252, 0.3654]], "relaxed_in": "r²SCAN", "starting_structure": "a measured one from the Crystallography Open Database"}, "ground_state": {"method": "r²SCAN", "program": "our DFT code", "energy_above_hull_meV_per_atom": 0, "magnetic_order": "none"}, "notes_on_the_results": {"notes": ["Charges from +1 to −1 were calculated, in a supercell of 72 atoms whose images lie 9.8 Å apart. There, at one mean-value k-point, away from Γ, VASP relaxed 14 defect structures with PBEsol, and then, with r²SCAN, the best at each charge that the defect held. A relaxation stops, often at its first step in the second functional, once it is predicted to gain under 4 meV more in the first or 8 meV in the second, and that gain is counted. One that runs out of steps may have up to 50 meV left. The size correction (after Kumagai and Oba) uses a static permittivity of 6 to 40 by axis. Of three sites it is on the one that is lowest at a charge of +1, by 0.14 and 0.17 eV in PBEsol. Its other charges were started only there, and on another site its levels may differ. Of the five sites that O has, only three were calculated.", "VASP then ran HSE06 on three of the defect's structures and on the perfect cell, with the atoms held. Those are the states that were stable in r²SCAN or might become so, and the hybrid hasn't tested any other charge. The valence-band top is the perfect cell's highest level, moved by r²SCAN's step from its k-point to the true top, and the gap of 4.1 eV is HSE06's by our DFT code. These values leave out spin–orbit coupling, which narrows the ground state's gap by 0.04 eV.", "As the Fermi level rises through the gap, the defect's charge goes from +1 to −1. (+1/−1) lies 2.79 eV above the valence-band top and 1.29 eV below the conduction-band bottom. It takes more than one electron at once (negative U), and there the charge 0 lies 0.28 eV higher.", "Counting from the valence-band top, the study from r²SCAN's energies, in the same gap, has (+1/−1) at 2.66 eV.", "At a charge of +1, it has 2 Te at 2.26 to 2.37 Å, 2 Na at 2.52 to 2.60 Å and 1 O at 2.70 Å, where O had 2 Te at 1.99 to 2.08 Å, 2 Na at 2.57 Å and 1 O at 2.68 Å. At a charge of −1, it has 1 Na at 2.26 Å and 2 Te at 2.27 to 2.31 Å, where O had 2 Te at 1.99 to 2.08 Å and 2 Na at 2.57 Å (of which 1 Na is now 2.98 Å away and 1 Te is now 3.27 Å away), and lies 1.4 Å off the site.", "HSE06 often makes so wide a gap too narrow, by a few tenths of an eV or, in the widest, by over 2 eV, so levels may lie further from one edge or both than is given, and one just inside the true gap may be missed."], "on_the_method": {"known_error": "Twenty donors' levels were 0.13 eV from measured ones on average, but the eight deeper than 0.1 eV were 0.3 off and the worst 1.2."}}, "run_times": {"this_property": ["Our DFT code, r²SCAN single point (36 atoms, 25 k-points): 34 s on 4 vCPUs (Intel Xeon Platinum 8259CL).", "Our DFT code, HSE06 single point with band energies (36 atoms, 10 k-points, bands at 4 k-points): 4.7 min on 16 vCPUs (Intel Xeon).", "Our DFT code, r²SCAN single point with band energies (36 atoms, 36 k-points, bands at 4 k-points): 36 s on 4 vCPUs (Intel Xeon 6975P-C).", "Our DFT code, r²SCAN DFPT Γ-point phonons, permittivity and Born charges with their ground state (36 atoms, 25 k-points, further k-points of its own for the field's response): 8 s on one H100 GPU.", "pydefect, finite-size charge corrections, 15 runs: 2 to 5 s each on 4 vCPUs, summing to 44 s.", "Its runs, timed or not, include those on the perfect crystal, and the semilocal search for the defect's structures."]}}